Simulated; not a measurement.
{"formula": "Mg5Co", "space_group": "C2/m", "property": "altermagnetism and spin splitting", "method": {"name": "r²SCAN", "program": "dft", "known_error": "Its classing of a given order agreed with a second analysis for all 137 antiferromagnets in our tests, so it is as sure as the calculated order and structure."}, "notes": ["The remaining notes are on the crystal's structure and ground state.", "r²SCAN puts the magnetic metals Cr, Fe and Co too low in energy beside many of their compounds, so one that has been made can seem unstable, most of all where that element is among its competing phases.", "r²SCAN can give a metal moments that are too large, or that the real one lacks, and can choose the wrong order."], "structure": {"cell": {"a": 10.754, "b": 3.287, "c": 7.105, "beta": 109.74}, "sites": [["Mg", "2a", 0, 0, 0], ["Mg", "4i", 0.3374, 0, 0.2019], ["Mg", "4i", 0.3558, 0, 0.6425], ["Co", "2c", 0, 0, 0.5]], "relaxed_in": "r²SCAN", "starting_structure": "a calculated one from the Alexandria database"}, "values": {"is_altermagnet": false, "largest_spin_moment_within_a_sphere_μB": 1.7}, "ground_state": {"method": "r²SCAN", "program": "dft", "energy_above_hull_meV_per_atom": 88, "magnetic_order": "antiferromagnetic"}, "notes_on_the_results": {"notes": ["In the calculated order, spins are opposed in all of the Co–Co pairs at 3.29 Å. The real crystal's pattern can be another.", "It isn't an altermagnet, since a translation takes one spin's atoms to the other's, which makes the two spins' bands the same at every k-point. None of the orders that were searched is one."]}}